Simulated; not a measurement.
{"series": "on β-Si₃N₄(0001) with 6.0 NH₂ and 6.0 NH per nm²: first a precursor of Hf binds at N–H and loses NMe₂ as HNMe₂; and in this step NH₃ replaces the grafted group's NMe₂ with NH₂, releasing HNMe₂, helped by one NH₃ from the gas, which passes the proton on", "what_changes": "the rest of the precursor", "about": "These values are gathered from the members' own records, and the series may have further members that aren't given here. A pair of members is compared in the methods that have both. The methods disagree on it if two put it in opposite orders, each by more than any stated margin, and it's otherwise too close to tell if one is within that margin. Signs are counted likewise. A percentage is null where the mean size is within the margin. Agreement between methods doesn't show that they're right.", "quantities": [{"quantity": "the barrier from the lowest earlier minimum on the surface to the saddle, in eV", "methods_and_checks": ["Plane-wave PAW DFT on slabs in the DFT code, with no zero-point terms. A learned potential proposed the structures, r²SCAN+rVV10 converged them, and any other method is a single point on those. This sort of step missed our check against measurements. Against 4 measured apparent activation energies, of silanes with silica's OH and of water with Al–CH₃, with zero-point terms added, r²SCAN+rVV10 was off by 0.27 eV on average (31% of their mean size), and too low in 2. On the same structures the error was 0.26 eV (30%) in HSE06-D3(BJ), 0.28 eV (33%) in rev-vdW-DF2, 0.48 eV (56%) in RPBE. Of 5 differences over 0.3 eV between those cases, r²SCAN+rVV10 had the right sign in 3, and was off by 0.45 eV (55%) on average. One reference was measured in supercritical CO₂, and one is our slope through two measured rates. No barrier of a metal precursor, or on a nitride, was checked. As a rough test of energies, one molecule's ligand exchanges in r²SCAN+rVV10 released this share of a whole cycle's measured heat, which includes the film's condensation: 72% for Al₂O₃. RPBE has no dispersion term, so can put a state that dispersion binds, as it does a large adsorbed molecule, far too high. The methods' agreement is therefore also counted without it."], "members": [{"member": "Hf(NMe₂)₄", "r²SCAN+rVV10": 1.1, "HSE06-D3(BJ)": 1.16, "rev-vdW-DF2": 1.08, "RPBE": 1.22, "ωB97M-V": 1.31}, {"member": "HfCp(NMe₂)₃", "r²SCAN+rVV10": 0.89, "HSE06-D3(BJ)": 0.98, "rev-vdW-DF2": 0.9, "RPBE": 1.24, "ωB97M-V": 1.04}], "agreement": {"margin": 0.03, "all methods but RPBE": {"on_each_member's_sign": {"agree": 2, "disagree": 0}, "on_each_pair's_order": {"agree": 1, "disagree": 0}}, "all methods": {"on_each_member's_sign": {"agree": 2, "disagree": 0}, "on_each_pair's_order": {"agree": 0, "disagree": 0, "too_close_to_tell": 1}}, "HSE06-D3(BJ) against r²SCAN+rVV10": {"on_each_member's_sign": {"agree": 2, "disagree": 0}, "on_each_pair's_order": {"agree": 1, "disagree": 0}, "mean_difference": 0.075, "mean_absolute_difference_as_percent_of_the_mean_size": 7.5, "mean_absolute_difference_in_changes_between_members_as_percent_of_their_mean_size": 14.3}, "rev-vdW-DF2 against r²SCAN+rVV10": {"on_each_member's_sign": {"agree": 2, "disagree": 0}, "on_each_pair's_order": {"agree": 1, "disagree": 0}, "mean_difference": -0.005, "mean_absolute_difference_as_percent_of_the_mean_size": 1.5, "mean_absolute_difference_in_changes_between_members_as_percent_of_their_mean_size": 14.3}, "ωB97M-V against r²SCAN+rVV10": {"on_each_member's_sign": {"agree": 2, "disagree": 0}, "on_each_pair's_order": {"agree": 1, "disagree": 0}, "mean_difference": 0.18, "mean_absolute_difference_as_percent_of_the_mean_size": 18.1, "mean_absolute_difference_in_changes_between_members_as_percent_of_their_mean_size": 28.6}, "RPBE against r²SCAN+rVV10": {"on_each_member's_sign": {"agree": 2, "disagree": 0}, "on_each_pair's_order": {"agree": 0, "disagree": 0, "too_close_to_tell": 1}, "mean_difference": 0.235, "mean_absolute_difference_as_percent_of_the_mean_size": 23.6, "mean_absolute_difference_in_changes_between_members_as_percent_of_their_mean_size": 109.5}}}, {"quantity": "the largest rise on the whole way from the reactants to the products, any desorption included, in eV", "methods_and_checks": ["Plane-wave PAW DFT on slabs in the DFT code, with no zero-point terms. A learned potential proposed the structures, r²SCAN+rVV10 converged them, and any other method is a single point on those. This sort of step missed our check against measurements. Against 4 measured apparent activation energies, of silanes with silica's OH and of water with Al–CH₃, with zero-point terms added, r²SCAN+rVV10 was off by 0.27 eV on average (31% of their mean size), and too low in 2. On the same structures the error was 0.26 eV (30%) in HSE06-D3(BJ), 0.28 eV (33%) in rev-vdW-DF2, 0.48 eV (56%) in RPBE. Of 5 differences over 0.3 eV between those cases, r²SCAN+rVV10 had the right sign in 3, and was off by 0.45 eV (55%) on average. One reference was measured in supercritical CO₂, and one is our slope through two measured rates. No barrier of a metal precursor, or on a nitride, was checked. As a rough test of energies, one molecule's ligand exchanges in r²SCAN+rVV10 released this share of a whole cycle's measured heat, which includes the film's condensation: 72% for Al₂O₃. RPBE has no dispersion term, so can put a state that dispersion binds, as it does a large adsorbed molecule, far too high. The methods' agreement is therefore also counted without it."], "members": [{"member": "Hf(NMe₂)₄", "r²SCAN+rVV10": 1.3, "HSE06-D3(BJ)": 1.19, "rev-vdW-DF2": 1.11, "RPBE": 1.22, "ωB97M-V": 1.31}, {"member": "HfCp(NMe₂)₃", "r²SCAN+rVV10": 0.89, "HSE06-D3(BJ)": 0.98, "rev-vdW-DF2": 0.9, "RPBE": 1.24, "ωB97M-V": 1.04}], "agreement": {"margin": 0.03, "all methods but RPBE": {"on_each_member's_sign": {"agree": 2, "disagree": 0}, "on_each_pair's_order": {"agree": 1, "disagree": 0}}, "all methods": {"on_each_member's_sign": {"agree": 2, "disagree": 0}, "on_each_pair's_order": {"agree": 0, "disagree": 0, "too_close_to_tell": 1}}, "HSE06-D3(BJ) against r²SCAN+rVV10": {"on_each_member's_sign": {"agree": 2, "disagree": 0}, "on_each_pair's_order": {"agree": 1, "disagree": 0}, "mean_difference": -0.01, "mean_absolute_difference_as_percent_of_the_mean_size": 9.1, "mean_absolute_difference_in_changes_between_members_as_percent_of_their_mean_size": 48.8}, "rev-vdW-DF2 against r²SCAN+rVV10": {"on_each_member's_sign": {"agree": 2, "disagree": 0}, "on_each_pair's_order": {"agree": 1, "disagree": 0}, "mean_difference": -0.09, "mean_absolute_difference_as_percent_of_the_mean_size": 9.1, "mean_absolute_difference_in_changes_between_members_as_percent_of_their_mean_size": 48.8}, "ωB97M-V against r²SCAN+rVV10": {"on_each_member's_sign": {"agree": 2, "disagree": 0}, "on_each_pair's_order": {"agree": 1, "disagree": 0}, "mean_difference": 0.08, "mean_absolute_difference_as_percent_of_the_mean_size": 7.3, "mean_absolute_difference_in_changes_between_members_as_percent_of_their_mean_size": 34.1}, "RPBE against r²SCAN+rVV10": {"on_each_member's_sign": {"agree": 2, "disagree": 0}, "on_each_pair's_order": {"agree": 0, "disagree": 0, "too_close_to_tell": 1}, "mean_difference": 0.135, "mean_absolute_difference_as_percent_of_the_mean_size": 19.6, "mean_absolute_difference_in_changes_between_members_as_percent_of_their_mean_size": 104.9}}}, {"quantity": "the saddle's energy from the gas, in eV", "methods_and_checks": ["Plane-wave PAW DFT on slabs in the DFT code, with no zero-point terms. A learned potential proposed the structures, r²SCAN+rVV10 converged them, and any other method is a single point on those. This sort of step missed our check against measurements. Against 4 measured apparent activation energies, of silanes with silica's OH and of water with Al–CH₃, with zero-point terms added, r²SCAN+rVV10 was off by 0.27 eV on average (31% of their mean size), and too low in 2. On the same structures the error was 0.26 eV (30%) in HSE06-D3(BJ), 0.28 eV (33%) in rev-vdW-DF2, 0.48 eV (56%) in RPBE. Of 5 differences over 0.3 eV between those cases, r²SCAN+rVV10 had the right sign in 3, and was off by 0.45 eV (55%) on average. One reference was measured in supercritical CO₂, and one is our slope through two measured rates. No barrier of a metal precursor, or on a nitride, was checked. As a rough test of energies, one molecule's ligand exchanges in r²SCAN+rVV10 released this share of a whole cycle's measured heat, which includes the film's condensation: 72% for Al₂O₃. RPBE has no dispersion term, so can put a state that dispersion binds, as it does a large adsorbed molecule, far too high. The methods' agreement is therefore also counted without it."], "members": [{"member": "Hf(NMe₂)₄", "r²SCAN+rVV10": -0.02, "HSE06-D3(BJ)": 0.07, "rev-vdW-DF2": 0.08, "RPBE": 0.87, "ωB97M-V": 0.25}, {"member": "HfCp(NMe₂)₃", "r²SCAN+rVV10": 0.08, "HSE06-D3(BJ)": 0.21, "rev-vdW-DF2": 0.18, "RPBE": 1.18, "ωB97M-V": 0.26}], "agreement": {"margin": 0.03, "all methods but RPBE": {"on_each_member's_sign": {"agree": 1, "disagree": 0, "too_close_to_tell": 1}, "on_each_pair's_order": {"agree": 0, "disagree": 0, "too_close_to_tell": 1}}, "all methods": {"on_each_member's_sign": {"agree": 1, "disagree": 0, "too_close_to_tell": 1}, "on_each_pair's_order": {"agree": 0, "disagree": 0, "too_close_to_tell": 1}}, "HSE06-D3(BJ) against r²SCAN+rVV10": {"on_each_member's_sign": {"agree": 1, "disagree": 0, "too_close_to_tell": 1}, "on_each_pair's_order": {"agree": 1, "disagree": 0}, "mean_difference": 0.11, "mean_absolute_difference_as_percent_of_the_mean_size": 220.0, "mean_absolute_difference_in_changes_between_members_as_percent_of_their_mean_size": 40.0}, "rev-vdW-DF2 against r²SCAN+rVV10": {"on_each_member's_sign": {"agree": 1, "disagree": 0, "too_close_to_tell": 1}, "on_each_pair's_order": {"agree": 1, "disagree": 0}, "mean_difference": 0.1, "mean_absolute_difference_as_percent_of_the_mean_size": 200.0, "mean_absolute_difference_in_changes_between_members_as_percent_of_their_mean_size": 0.0}, "ωB97M-V against r²SCAN+rVV10": {"on_each_member's_sign": {"agree": 1, "disagree": 0, "too_close_to_tell": 1}, "on_each_pair's_order": {"agree": 0, "disagree": 0, "too_close_to_tell": 1}, "mean_difference": 0.225, "mean_absolute_difference_as_percent_of_the_mean_size": 450.0, "mean_absolute_difference_in_changes_between_members_as_percent_of_their_mean_size": 90.0}, "RPBE against r²SCAN+rVV10": {"on_each_member's_sign": {"agree": 1, "disagree": 0, "too_close_to_tell": 1}, "on_each_pair's_order": {"agree": 1, "disagree": 0}, "mean_difference": 0.995, "mean_absolute_difference_as_percent_of_the_mean_size": 1990.0, "mean_absolute_difference_in_changes_between_members_as_percent_of_their_mean_size": 210.0}}}, {"quantity": "the adsorption energy, in eV", "methods_and_checks": ["Plane-wave PAW DFT on slabs in the DFT code, with no zero-point terms. A learned potential proposed the structures, r²SCAN+rVV10 converged them, and any other method is a single point on those. This sort of step missed our check against measurements. Against 4 measured apparent activation energies, of silanes with silica's OH and of water with Al–CH₃, with zero-point terms added, r²SCAN+rVV10 was off by 0.27 eV on average (31% of their mean size), and too low in 2. On the same structures the error was 0.26 eV (30%) in HSE06-D3(BJ), 0.28 eV (33%) in rev-vdW-DF2, 0.48 eV (56%) in RPBE. Of 5 differences over 0.3 eV between those cases, r²SCAN+rVV10 had the right sign in 3, and was off by 0.45 eV (55%) on average. One reference was measured in supercritical CO₂, and one is our slope through two measured rates. No barrier of a metal precursor, or on a nitride, was checked. As a rough test of energies, one molecule's ligand exchanges in r²SCAN+rVV10 released this share of a whole cycle's measured heat, which includes the film's condensation: 72% for Al₂O₃. RPBE has no dispersion term, so can put a state that dispersion binds, as it does a large adsorbed molecule, far too high. The methods' agreement is therefore also counted without it."], "members": [{"member": "Hf(NMe₂)₄", "note": "In its adsorbed state a bond of the surface's own has already changed.", "r²SCAN+rVV10": -1.12, "HSE06-D3(BJ)": -1.09, "rev-vdW-DF2": -1.01, "RPBE": -0.35, "ωB97M-V": -1.05}, {"member": "HfCp(NMe₂)₃", "r²SCAN+rVV10": -0.8, "HSE06-D3(BJ)": -0.78, "rev-vdW-DF2": -0.72, "RPBE": -0.06, "ωB97M-V": -0.78}], "agreement": {"margin": 0.03, "all methods but RPBE": {"on_each_member's_sign": {"agree": 2, "disagree": 0}, "on_each_pair's_order": {"agree": 1, "disagree": 0}}, "all methods": {"on_each_member's_sign": {"agree": 2, "disagree": 0}, "on_each_pair's_order": {"agree": 1, "disagree": 0}}, "HSE06-D3(BJ) against r²SCAN+rVV10": {"on_each_member's_sign": {"agree": 2, "disagree": 0}, "on_each_pair's_order": {"agree": 1, "disagree": 0}, "mean_difference": 0.025, "mean_absolute_difference_as_percent_of_the_mean_size": 2.6, "mean_absolute_difference_in_changes_between_members_as_percent_of_their_mean_size": 3.1}, "rev-vdW-DF2 against r²SCAN+rVV10": {"on_each_member's_sign": {"agree": 2, "disagree": 0}, "on_each_pair's_order": {"agree": 1, "disagree": 0}, "mean_difference": 0.095, "mean_absolute_difference_as_percent_of_the_mean_size": 9.9, "mean_absolute_difference_in_changes_between_members_as_percent_of_their_mean_size": 9.4}, "ωB97M-V against r²SCAN+rVV10": {"on_each_member's_sign": {"agree": 2, "disagree": 0}, "on_each_pair's_order": {"agree": 1, "disagree": 0}, "mean_difference": 0.045, "mean_absolute_difference_as_percent_of_the_mean_size": 4.7, "mean_absolute_difference_in_changes_between_members_as_percent_of_their_mean_size": 15.6}, "RPBE against r²SCAN+rVV10": {"on_each_member's_sign": {"agree": 2, "disagree": 0}, "on_each_pair's_order": {"agree": 1, "disagree": 0}, "mean_difference": 0.755, "mean_absolute_difference_as_percent_of_the_mean_size": 78.6, "mean_absolute_difference_in_changes_between_members_as_percent_of_their_mean_size": 9.4}}}, {"quantity": "the reaction energy, in eV", "methods_and_checks": ["Plane-wave PAW DFT on slabs in the DFT code, with no zero-point terms. A learned potential proposed the structures, r²SCAN+rVV10 converged them, and any other method is a single point on those. This sort of step missed our check against measurements. Against 4 measured apparent activation energies, of silanes with silica's OH and of water with Al–CH₃, with zero-point terms added, r²SCAN+rVV10 was off by 0.27 eV on average (31% of their mean size), and too low in 2. On the same structures the error was 0.26 eV (30%) in HSE06-D3(BJ), 0.28 eV (33%) in rev-vdW-DF2, 0.48 eV (56%) in RPBE. Of 5 differences over 0.3 eV between those cases, r²SCAN+rVV10 had the right sign in 3, and was off by 0.45 eV (55%) on average. One reference was measured in supercritical CO₂, and one is our slope through two measured rates. No barrier of a metal precursor, or on a nitride, was checked. As a rough test of energies, one molecule's ligand exchanges in r²SCAN+rVV10 released this share of a whole cycle's measured heat, which includes the film's condensation: 72% for Al₂O₃. RPBE has no dispersion term, so can put a state that dispersion binds, as it does a large adsorbed molecule, far too high. The methods' agreement is therefore also counted without it."], "members": [{"member": "Hf(NMe₂)₄", "note": "In RPBE another of its products lies lower.", "r²SCAN+rVV10": -0.05, "HSE06-D3(BJ)": -0.05, "rev-vdW-DF2": -0.05, "RPBE": -0.39, "ωB97M-V": -0.04}, {"member": "HfCp(NMe₂)₃", "r²SCAN+rVV10": -0.15, "HSE06-D3(BJ)": -0.18, "rev-vdW-DF2": -0.17, "RPBE": -0.56, "ωB97M-V": -0.13}], "agreement": {"margin": 0.03, "all methods but RPBE": {"on_each_member's_sign": {"agree": 2, "disagree": 0}, "on_each_pair's_order": {"agree": 1, "disagree": 0}}, "all methods": {"on_each_member's_sign": {"agree": 2, "disagree": 0}, "on_each_pair's_order": {"agree": 1, "disagree": 0}}, "HSE06-D3(BJ) against r²SCAN+rVV10": {"on_each_member's_sign": {"agree": 2, "disagree": 0}, "on_each_pair's_order": {"agree": 1, "disagree": 0}, "mean_difference": -0.015, "mean_absolute_difference_as_percent_of_the_mean_size": 15.0, "mean_absolute_difference_in_changes_between_members_as_percent_of_their_mean_size": 30.0}, "rev-vdW-DF2 against r²SCAN+rVV10": {"on_each_member's_sign": {"agree": 2, "disagree": 0}, "on_each_pair's_order": {"agree": 1, "disagree": 0}, "mean_difference": -0.01, "mean_absolute_difference_as_percent_of_the_mean_size": 10.0, "mean_absolute_difference_in_changes_between_members_as_percent_of_their_mean_size": 20.0}, "ωB97M-V against r²SCAN+rVV10": {"on_each_member's_sign": {"agree": 2, "disagree": 0}, "on_each_pair's_order": {"agree": 1, "disagree": 0}, "mean_difference": 0.015, "mean_absolute_difference_as_percent_of_the_mean_size": 15.0, "mean_absolute_difference_in_changes_between_members_as_percent_of_their_mean_size": 10.0}, "RPBE against r²SCAN+rVV10": {"on_each_member's_sign": {"agree": 2, "disagree": 0}, "on_each_pair's_order": {"agree": 1, "disagree": 0}, "mean_difference": -0.375, "mean_absolute_difference_as_percent_of_the_mean_size": 375.0, "mean_absolute_difference_in_changes_between_members_as_percent_of_their_mean_size": 70.0}}}]}